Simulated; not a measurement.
{"formula": "AgMg2PuO6", "space_group": "R3", "property": "effective masses", "method": {"name": "r²SCAN without spin–orbit coupling or phonons, as the bare bands' conductivity masses, averaged over each edge's carriers at 300 K", "program": "The DFT code and BoltzTraP2 26.3.1"}, "notes": ["A carrier's mass is the harmonic mean over directions.", "The distance to the next band is the least at one k-point, among the states within 0.1 eV of the edge.", "The moments are held in their order, which a real crystal may have lost at 300 K. Another order, even of nearly the same energy, can halve or double a heavy mass.", "In reality an actinide's 5f bands are much changed by spin–orbit coupling and by correlation, which are left out, so the figures for any edge that is made of them are only a rough guide.", "The remaining notes are on the crystal's structure and ground state.", "A partly filled 5f shell has several states in r²SCAN, and a calculation can end in one that is up to 0.1 eV per atom above the lowest, with another gap and another ranking of the magnetic orders.", "r²SCAN puts the filled 5f levels of plutonium too high and the empty ones too low, so the real gap may be much wider than r²SCAN's, as it was by 1.5 to 2 eV in our tests of three dioxides.", "With spin–orbit coupling a gap in r²SCAN is usually too narrow, so it needn't be nearer the real one than the gap without.", "r²SCAN can choose the wrong magnetic order, or give one to a crystal that really has none."], "caution": "Some of these results are doubtful; see the notes after them.", "structure": {"cell": {"a": 5.382, "c": 14.642}, "sites": [["Ag", "3a", 0, 0, 0], ["Mg", "3a", 0, 0, 0.2056], ["Mg", "3a", 0, 0, 0.7244], ["Pu", "3a", 0, 0, 0.521], ["O", "9b", 0.0056, 0.3325, 0.1199], ["O", "9b", 0.0713, 0.7094, 0.2751]], "relaxed_in": "r²SCAN", "starting_structure": "a calculated one from the Alexandria database"}, "values": {"electron_mass_mₑ": 4.3, "electron_masses_by_direction_mₑ": {"in the ab plane": 3.0, "along c": 31}, "electron_density_of_states_mass_mₑ": 4.1, "effective_density_of_conduction_states_at_300_K_per_cm3": 2e+20, "distance_to_the_next_conduction_band_of_its_spin_eV": 0.15, "hole_mass_mₑ": 8.7, "hole_masses_by_direction_mₑ": {"in the ab plane": 9.6, "along c": 7.3}, "hole_density_of_states_mass_mₑ": 16, "effective_density_of_valence_states_at_300_K_per_cm3": 1.6e+21, "distance_to_the_next_valence_band_of_its_spin_eV": 0.03}, "ground_state": {"method": "r²SCAN", "program": "dft", "energy_above_hull_meV_per_atom": 73, "magnetic_order": "antiferromagnetic", "kind_of_order_is_decided_in_this_method": false}, "notes_on_the_results": {"notes": ["The gap of these bands, 0.97 eV, is well under HSE06's, 1.81, so their edges may be other states than the real ones, or have other shapes.", "The magnetic cell is twice as large as the crystal's primitive cell. That folds the bands, so the next band can be the same one, brought from another wavevector.", "The remaining notes are on the crystal's structure and ground state.", "The ground state's moments on plutonium are the spins alone, without the orbital moments that spin–orbit coupling brings. The real moments on plutonium, and their order, may be quite different, or they may vanish.", "The magnetic order is undecided, since the lowest states are too close to rank with confidence.", "The gap depends on the order: in r²SCAN and on the same k-points, another state, with a net moment of 1.0 μB per formula unit, has a gap that is 0.13 eV narrower."], "on_the_method": {"known_error": "We have no test on magnets or on bands as narrow as its electrons' and holes', whose masses depend strongly on the functional, and whose real carriers often hop as small polarons."}}, "run_times": {"this_property": ["r²SCAN single point with band energies, 6 runs (20 atoms, 196 k-points, spin-polarised): from 48 s (bands at 1 k-point) to 3.9 min (bands at 320 k-points) on 16 vCPUs (Intel Xeon), summing to 13 min.", "BoltzTraP2, band interpolation and Boltzmann transport (20 atoms, 18 bands, 310 irreducible k-points): 11 s on 4 vCPUs (AMD EPYC).", "Together these used 3.4 vCPU-hours."]}}